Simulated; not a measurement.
{"material": "amorphous SiO₂/largely crystalline HfO₂ with an oxide layer of 75% Nb and 25% Li", "family": "dipole layers between amorphous silica and largely crystalline hafnia", "design": {"dopant": "Li", "codopant": "Nb", "share": 75}, "added_cations_1e14_per_cm2": {"Li": 1.81, "Nb": 5.44}, "method": "Learned potentials made this structure. NEP89 quenched the two films, and PET-MAD relaxed them, and then, with every mass set to 25 u, melted the middle of the stack at 5000 K, held it at 3200 K for 4.5 ps, cooled it to 1400 K in 9 ps and then to 100 K, and relaxed it. r²SCAN at 500 eV (PAW, Γ point, dipole correction) then relaxed it for up to 12 steps, towards 0.12 eV/Å. Atoms tagged 0 stayed where the potentials put them, and those tagged 2 moved as one body. The undoped stacks' and crystalline oxides' values were calculated beforehand in the DFT code, with the same PAW files. A threshold shift is the vacuum step of a blank, which is the same stack with a layer of HfO₂, less this stack's.", "check_against_measurements": "This method missed its check: for six elements, differences between mean shifts were 0.32 V off, where 0.25 was allowed and predicting no change gives 0.44. That supports a large change's direction, and not its size. The other quantities are unchecked. No measured shift was compared for Li. No measured shift was compared for Nb.", "limits": "There is no silicon channel, gate metal or fixed charge, and the layer was put at the interface by hand. The potentials have no explicit long-range electrostatics. PET-MAD's energies favour large dipoles more than r²SCAN's do, so it probably exaggerates differences between layers. The slab's free faces can set its gap. The melt's height is fixed by an assumed volume for each oxide, which the added thickness mostly repeats.", "note": "This is one small glass. Its step scatters from glass to glass by 0.6 to 1.2 V, depending on the layer, so only the mean of many is a prediction. A state's shares are as the DFT code divides it among the atoms, and another division would give other shares.", "zero_of_the_shifts": "The blank only adds HfO₂ to HfO₂, which should shift nothing, yet its vacuum step lies 0.26 ± 0.05 V from that of the stack with no layer, for an unknown cause. So the zero of these shifts is unsure by about that much, and those from the blank were mostly more negative than the measured ones.", "threshold_shift_of_all_cells_V": {"mean": -0.38, "standard_error": 0.066, "cells": 128, "mean_from_the_stack_with_no_layer": -0.116}, "r2SCAN": {"vacuum_step_hafnia_less_silica_eV": -1.487, "slab_gap_eV": 2.131, "highest_filled_state_shares": {"Si": 0.05, "O": 0.93, "Hf": 0.0, "Nb": 0.0, "Li": 0.02}, "lowest_empty_state_shares": {"Si": 0.01, "O": 0.33, "Hf": 0.02, "Nb": 0.64, "Li": 0.0}, "threshold_shift_V": 0.22, "largest_force_left_eV_per_angstrom": 0.112, "dopants": {"Li": {"effective_coordination_number": 2.8, "oxygen_bond_angstrom": 1.954, "share_of_its_oxygens_on_Si": 0.43, "share_of_its_oxygens_on_Hf": 0.57}, "Nb": {"effective_coordination_number": 4.24, "oxygen_bond_angstrom": 1.887, "share_of_its_oxygens_on_Si": 0.35, "share_of_its_oxygens_on_Hf": 0.43}}, "Si_O_Si_bridges": 43, "oxygens_on_one_Si": 10, "O_O_bonds": 0}, "structure_from_the_learned_potentials": {"cell_angstrom": [10.5, 10.5, 29.0], "elements": "Si O Si O O O O O O Si O O Si O O O Si O O O Si O O O Si O O O O O Si O Si Si Si Si Si Si O O O O O Si Si O O O Si O O Si O Si Si O O Si O Si O O O O Si O O O O O Si O O O O Hf O O O O Hf O O Hf O Hf Hf O O O O O Hf O Hf O Hf O Hf Hf Hf O Hf O Hf O Hf O Hf O O Hf O O Hf O Hf O O O O O O Hf Hf Hf Hf O O O O Hf O O O O O O O O O Hf O O O O O Nb Li O Nb Nb O O O O O Nb Li O O Nb O O O O O Nb", "tags": "110101100111101110000000111110101111000111001001001010011001101110010001122221121222121211112112111212122211222112112211121112211222222211112212111111111111111111111111", "positions_angstrom": [[6.654, 4.966, 10.434], [9.932, 3.036, 11.484], [9.562, 9.841, 6.33], [4.069, 8.246, 16.657], [8.583, 8.67, 5.722], [10.483, 8.069, 11.803], [1.619, 1.483, 11.704], [3.155, 3.699, 7.885], [9.185, 4.072, 5.626], [2.072, 5.565, 10.843], [3.18, 0.004, 10.062], [1.512, 8.52, 9.676], [7.82, 7.503, 9.405], [2.905, 9.26, 7.618], [4.221, 8.118, 9.629], [4.107, 1.012, 12.433], [2.967, 9.107, 9.224], [1.441, 1.63, 7.321], [7.373, 2.01, 5.805], [2.531, 6.176, 7.335], [7.741, 3.559, 6.256], [5.068, 5.57, 7.615], [2.299, 7.861, 5.395], [6.284, 1.317, 8.076], [2.821, 0.412, 11.604], [1.248, 2.869, 9.57], [9.369, 7.944, 9.531], [2.676, 1.94, 14.49], [4.366, 5.313, 15.775], [8.574, 0.166, 7.347], [5.308, 7.637, 10.775], [7.752, 3.458, 7.912], [3.108, 8.073, 12.551], [6.911, 2.568, 8.983], [4.182, 1.544, 13.965], [8.3, 2.782, 11.634], [7.122, 0.737, 6.82], [2.515, 6.272, 5.718], [0.587, 4.054, 7.341], [2.387, 9.496, 12.321], [4.496, 0.415, 15.156], [3.228, 5.45, 9.728], [2.121, 0.061, 5.417], [1.067, 1.28, 5.752], [7.405, 7.464, 15.189], [4.037, 5.784, 5.241], [10.129, 0.573, 5.418], [0.671, 6.085, 10.184], [3.575, 5.255, 8.169], [0.416, 9.106, 6.842], [5.926, 3.726, 9.628], [7.108, 8.424, 6.421], [7.57, 4.291, 11.576], [5.492, 5.781, 6.055], [1.964, 9.177, 6.292], [6.801, 8.211, 10.48], [5.51, 6.025, 10.942], [1.657, 3.068, 8.057], [7.347, 8.009, 7.981], [0.976, 2.876, 11.152], [7.651, 5.902, 9.527], [6.373, 9.893, 6.262], [2.51, 6.778, 11.817], [1.821, 4.197, 11.665], [0.276, 7.656, 10.24], [0.985, 2.749, 5.043], [1.237, 5.369, 5.17], [7.829, 2.052, 10.204], [6.233, 7.219, 5.789], [6.572, 4.59, 5.728], [0.334, 4.105, 5.74], [9.898, 9.695, 17.834], [0.512, 9.576, 20.097], [2.36, 8.274, 22.137], [0.597, 3.34, 23.952], [4.109, 7.16, 22.423], [5.854, 5.754, 21.938], [8.662, 0.732, 15.719], [5.908, 1.634, 18.4], [7.613, 0.533, 23.888], [5.919, 0.249, 19.842], [4.105, 3.344, 23.95], [0.603, 0.531, 23.894], [4.102, 1.909, 22.425], [7.527, 4.345, 19.954], [0.609, 7.157, 22.43], [9.213, 5.572, 19.817], [7.6, 3.343, 23.948], [5.699, 4.173, 18.084], [8.032, 6.071, 15.724], [0.717, 1.631, 20.081], [0.539, 4.458, 16.421], [9.351, 4.493, 23.525], [7.438, 8.547, 16.378], [5.795, 5.521, 19.82], [2.347, 0.497, 21.94], [9.467, 0.41, 19.783], [4.185, 6.879, 20.345], [7.514, 2.941, 18.462], [2.351, 4.492, 23.525], [2.328, 0.196, 19.866], [5.852, 3.025, 22.13], [0.722, 8.056, 18.63], [4.101, 5.784, 23.891], [0.599, 1.907, 22.423], [4.115, 8.592, 23.952], [7.412, 8.134, 18.434], [0.519, 6.843, 20.27], [5.854, 4.494, 23.519], [7.608, 8.593, 23.95], [5.859, 8.277, 22.128], [4.078, 8.16, 18.767], [0.381, 4.375, 19.809], [9.352, 5.753, 21.944], [2.263, 5.311, 19.854], [2.323, 3.746, 18.428], [9.362, 9.745, 23.521], [9.362, 8.275, 22.136], [4.111, 4.367, 20.107], [2.943, 1.144, 18.098], [5.75, 9.412, 18.278], [0.613, 8.59, 23.957], [5.812, 6.878, 18.316], [4.128, 2.848, 18.714], [0.364, 3.202, 18.075], [7.604, 1.909, 22.419], [5.862, 9.742, 23.52], [7.55, 6.918, 20.249], [4.087, 1.628, 20.329], [5.856, 0.5, 21.938], [7.6, 5.785, 23.897], [7.608, 7.16, 22.424], [4.105, 0.533, 23.893], [2.35, 3.021, 22.14], [9.357, 0.5, 21.933], [2.345, 5.749, 21.942], [9.264, 1.854, 18.291], [7.958, 2.019, 12.939], [1.817, 9.944, 15.902], [4.17, 2.659, 16.604], [0.603, 5.782, 23.902], [2.36, 9.742, 23.525], [7.64, 1.645, 20.272], [9.351, 3.027, 22.131], [5.881, 7.311, 14.633], [4.681, 8.204, 12.17], [2.343, 9.209, 18.455], [4.187, 7.1, 15.327], [5.904, 10.029, 16.395], [7.792, 9.648, 19.716], [10.21, 0.082, 16.192], [9.919, 5.897, 16.42], [2.412, 6.714, 18.485], [9.215, 6.969, 18.264], [7.17, 3.085, 16.288], [8.128, 7.939, 13.795], [10.322, 9.442, 14.561], [2.736, 0.93, 16.162], [7.882, 2.049, 14.665], [2.884, 7.669, 14.108], [0.541, 7.311, 16.676], [5.468, 3.688, 15.9], [9.114, 4.449, 17.953], [5.204, 2.818, 14.202], [4.136, 9.631, 20.179], [0.813, 1.671, 16.574], [10.335, 6.365, 14.42], [9.979, 7.944, 13.595]]}, "structure_after_r2SCAN": {"cell_angstrom": [10.5, 10.5, 29.0], "elements": "Si O Si O O O O O O Si O O Si O O O Si O O O Si O O O Si O O O O O Si O Si Si Si Si Si Si O O O O O Si Si O O O Si O O Si O Si Si O O Si O Si O O O O Si O O O O O Si O O O O Hf O O O O Hf O O Hf O Hf Hf O O O O O Hf O Hf O Hf O Hf Hf Hf O Hf O Hf O Hf O Hf O O Hf O O Hf O Hf O O O O O O Hf Hf Hf Hf O O O O Hf O O O O O O O O O Hf O O O O O Nb Li O Nb Nb O O O O O Nb Li O O Nb O O O O O Nb", "tags": "110101100111101110000000111110101111000111001001001010011001101110010001122221121222121211112112111212122211222112112211121112211222222211112212111111111111111111111111", "positions_angstrom": [[6.668, 4.955, 10.439], [9.957, 2.995, 11.484], [9.562, 9.841, 6.33], [4.096, 8.131, 16.793], [8.583, 8.67, 5.722], [10.474, 7.98, 11.867], [1.648, 1.452, 11.719], [3.155, 3.699, 7.885], [9.185, 4.072, 5.626], [2.097, 5.54, 10.865], [3.203, -0.045, 10.111], [1.508, 8.504, 9.711], [7.823, 7.497, 9.404], [2.905, 9.26, 7.618], [4.217, 8.079, 9.624], [4.094, 0.936, 12.539], [2.963, 9.079, 9.235], [1.441, 1.63, 7.321], [7.373, 2.01, 5.805], [2.531, 6.176, 7.335], [7.741, 3.559, 6.256], [5.068, 5.57, 7.615], [2.299, 7.861, 5.395], [6.284, 1.317, 8.076], [2.831, 0.356, 11.656], [1.265, 2.847, 9.573], [9.376, 7.915, 9.558], [2.689, 1.86, 14.631], [4.429, 5.203, 15.88], [8.574, 0.166, 7.347], [5.312, 7.619, 10.774], [7.752, 3.458, 7.912], [3.143, 8.026, 12.6], [6.917, 2.563, 8.984], [4.175, 1.437, 14.082], [8.323, 2.765, 11.632], [7.122, 0.737, 6.82], [2.515, 6.272, 5.718], [0.587, 4.054, 7.341], [2.389, 9.44, 12.373], [4.474, 0.297, 15.262], [3.241, 5.442, 9.733], [2.121, 0.061, 5.417], [1.067, 1.28, 5.752], [7.409, 7.38, 15.321], [4.037, 5.784, 5.241], [10.129, 0.573, 5.418], [0.698, 6.063, 10.209], [3.575, 5.255, 8.169], [0.416, 9.106, 6.842], [5.934, 3.715, 9.639], [7.108, 8.424, 6.421], [7.603, 4.279, 11.568], [5.492, 5.781, 6.055], [1.964, 9.177, 6.292], [6.799, 8.201, 10.475], [5.527, 6.007, 10.965], [1.657, 3.068, 8.057], [7.347, 8.009, 7.981], [1.003, 2.843, 11.157], [7.646, 5.895, 9.519], [6.373, 9.893, 6.262], [2.545, 6.724, 11.874], [1.846, 4.161, 11.674], [0.277, 7.628, 10.288], [0.985, 2.749, 5.043], [1.237, 5.369, 5.17], [7.843, 2.046, 10.199], [6.233, 7.219, 5.789], [6.572, 4.59, 5.728], [0.334, 4.105, 5.74], [9.907, 9.597, 17.974], [0.531, 9.476, 20.24], [2.387, 8.166, 22.293], [0.624, 3.233, 24.108], [4.136, 7.052, 22.58], [5.882, 5.646, 22.094], [8.765, 0.683, 15.788], [5.934, 1.536, 18.558], [7.64, 0.426, 24.045], [5.942, 0.152, 19.995], [4.132, 3.237, 24.106], [0.63, 0.424, 24.051], [4.13, 1.801, 22.582], [7.552, 4.247, 20.115], [0.636, 7.05, 22.586], [9.232, 5.478, 19.968], [7.628, 3.235, 24.104], [5.726, 4.07, 18.239], [8.026, 5.99, 15.878], [0.746, 1.527, 20.244], [0.547, 4.364, 16.566], [9.378, 4.385, 23.681], [7.446, 8.456, 16.517], [5.818, 5.414, 19.973], [2.374, 0.389, 22.096], [9.492, 0.314, 19.934], [4.212, 6.773, 20.498], [7.537, 2.846, 18.611], [2.378, 4.384, 23.681], [2.357, 0.092, 20.023], [5.88, 2.917, 22.286], [0.754, 7.957, 18.777], [4.128, 5.676, 24.048], [0.626, 1.799, 22.579], [4.142, 8.484, 24.108], [7.441, 8.04, 18.587], [0.539, 6.745, 20.418], [5.881, 4.386, 23.675], [7.636, 8.485, 24.106], [5.886, 8.169, 22.285], [4.106, 8.054, 18.921], [0.396, 4.281, 19.951], [9.379, 5.645, 22.1], [2.289, 5.203, 20.01], [2.342, 3.642, 18.59], [9.389, 9.637, 23.677], [9.389, 8.167, 22.293], [4.137, 4.259, 20.264], [2.988, 1.03, 18.248], [5.77, 9.312, 18.434], [0.641, 8.482, 24.114], [5.851, 6.776, 18.474], [4.153, 2.75, 18.862], [0.379, 3.115, 18.214], [7.631, 1.801, 22.575], [5.889, 9.634, 23.676], [7.58, 6.828, 20.401], [4.113, 1.528, 20.481], [5.883, 0.392, 22.094], [7.627, 5.678, 24.053], [7.636, 7.052, 22.58], [4.132, 0.426, 24.05], [2.377, 2.913, 22.296], [9.384, 0.392, 22.09], [2.372, 5.641, 22.098], [9.293, 1.759, 18.443], [7.975, 2.002, 12.937], [1.837, 9.856, 16.054], [4.19, 2.554, 16.747], [0.63, 5.674, 24.058], [2.387, 9.635, 23.682], [7.664, 1.547, 20.424], [9.378, 2.919, 22.288], [5.875, 7.244, 14.77], [4.698, 8.187, 12.173], [2.373, 9.104, 18.614], [4.181, 6.992, 15.448], [5.852, 9.825, 16.511], [7.818, 9.555, 19.865], [10.26, -0.023, 16.33], [9.926, 5.81, 16.56], [2.448, 6.606, 18.646], [9.23, 6.871, 18.398], [7.192, 2.974, 16.43], [8.138, 7.848, 13.932], [10.351, 9.286, 14.724], [2.76, 0.848, 16.308], [7.929, 1.951, 14.684], [2.969, 7.634, 14.168], [0.589, 7.186, 16.839], [5.496, 3.569, 16.021], [9.121, 4.359, 18.102], [5.24, 2.676, 14.342], [4.163, 9.522, 20.337], [0.858, 1.578, 16.734], [10.315, 6.298, 14.56], [9.987, 7.851, 13.678]]}, "run_times": ["melt and quench of 2 cells with the learned potential PET-MAD, 64 runs (168 atoms): 2,368 to 6,025 s each on 4 vCPUs (AMD EPYC, Intel Xeon).", "r²SCAN relaxation, 128 runs (168 atoms): 86 to 1,017 s each on 16 vCPUs (AMD EPYC, Intel Xeon).", "HSE06 single point, 4 runs (168 atoms): 381 to 480 s each on 16 vCPUs (AMD EPYC)."]}